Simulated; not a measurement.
{"formula": "Lu2Cu(SO4)2(TeO3)2", "space_group": "P-1", "property": "magnetic ordering temperature, exchange couplings and magnons", "method": {"name": "r²SCAN+U (U = 3 eV on Cu) fit to collinear orders' energies, with a classical Monte Carlo", "program": "The DFT code and UppASD 6.0.2", "known_error": "Our tests had too few crystals with such spins to give its error."}, "notes": ["The couplings are from the energies of collinear orders, with the relaxed crystal held. 14 runs were made, in cells of up to 42 atoms. The k-meshes have 16 to 18 points.", "They are fitted to E = −Σ J e·e over pairs of unit vectors, so a positive J favours parallel spins. There are 7 couplings, out to 9.1 Å, which take in those of longer bonds. They have as many terms as there are energies, so nothing tests the fit.", "The magnons are from linear spin-wave theory without anisotropy.", "Without a U, this fit gave KCuF₃ five times its measured temperature, so with spins on Cu its temperatures may be far too high.", "The Curie–Weiss temperature is much rougher than an ordering temperature, and can have the wrong sign where couplings compete.", "A coupling's neighbours are the number of such pairs that an atom of its first site has, on average.", "With the same couplings, quantum spins S would have mean-field and Curie–Weiss temperatures (S + 1)/S times as large as these classical ones.", "With a U the couplings and magnons may still be too strong. Classical spins order too low, which can hide that in the temperature.", "The values leave out spin–orbit coupling.", "The remaining notes are on the crystal's structure and ground state.", "In our tests on ten oxides and oxychlorides of divalent Cu, the gap in r²SCAN with a U missed measured ones by 0.4 eV on average, and was from 1.0 too narrow to 0.4 too wide.", "r²SCAN+U can choose the wrong magnetic order, or give one to a crystal that really has none."], "caution": "Some of these results are doubtful; see the notes after them.", "structure": {"cell": {"a": 5.334, "b": 8.097, "c": 8.12, "alpha": 114.72, "beta": 105.91, "gamma": 96.86}, "sites": [["Lu", "2i", 0.3283, 0.2669, 0.4667], ["Cu", "1a", 0, 0, 0], ["Te", "2i", 0.3738, 0.7364, 0.8581], ["S", "2i", 0.0909, 0.7732, 0.2718], ["O", "2i", 0.0368, 0.251, 0.9239], ["O", "2i", 0.0579, 0.8055, 0.7716], ["O", "2i", 0.11, 0.3202, 0.6768], ["O", "2i", 0.1999, 0.9748, 0.4173], ["O", "2i", 0.3183, 0.684, 0.2803], ["O", "2i", 0.3723, 0.5769, 0.61], ["O", "2i", 0.3865, 0.0747, 0.1512]], "relaxed_in": "r²SCAN+U (U = 3 eV on Cu)", "starting_structure": "a measured one from the Crystallography Open Database"}, "values": {"neel_temperature_K": null, "mean_field_temperature_K": 4.0, "curie_weiss_temperature_K": -4.2, "model_keeps_the_order": true, "magnon_bandwidth_meV": 2.1, "fastest_magnon_speed_km_per_s": 1.7, "slowest_magnon_speed_km_per_s": 0.07, "mean_spins_with_what_they_induce_μB": {"Cu": 1.0}, "chief_couplings": [{"pair": "Cu–Cu", "distance_Å": 5.33, "neighbours": 2, "spins": "opposed", "J_meV": -0.51}, {"pair": "Cu–Cu", "distance_Å": 8.1, "neighbours": 2, "spins": "parallel", "J_meV": 0.0}, {"pair": "Cu–Cu", "distance_Å": 8.12, "neighbours": 2, "spins": "parallel", "J_meV": 0.0}, {"pair": "Cu–Cu", "distance_Å": 8.41, "neighbours": 4, "spins": "opposed", "J_meV": -0.01}, {"pair": "Cu–Cu", "distance_Å": 8.75, "neighbours": 2, "spins": "parallel", "J_meV": -0.01}, {"pair": "Cu–Cu", "distance_Å": 9.15, "neighbours": 2, "spins": "opposed", "J_meV": 0.0}]}, "ground_state": {"method": "r²SCAN+U", "program": "dft", "energy_above_hull_meV_per_atom": 0, "magnetic_order": "antiferromagnetic"}, "notes_on_the_results": {"notes": ["All of one atom's couplings add up to: Cu +1.04 meV. In such a sum each counts as positive where it favours this order. In the model, parallel spins lie 1.1 meV per spin above this order, with the structure held.", "In the model this order is stable against every small turn, so no spiral, canting or other order lies lower.", "In a classical Monte Carlo (UppASD) it orders at 0.58 K, against 4.0 K in mean field. Its couplings of over a twentieth of the strongest join the spins only into chains. The Monte Carlo's figure then rests on what little holds the order together, and on the shape of the sample that was simulated, so it isn't given as a value. Whether and where the real crystal orders would also depend on quantum fluctuations and on the anisotropy, which is left out."]}, "run_times": {"this_property": ["r²SCAN+U single point, 14 runs (42 atoms, spin-polarised): from 18 s to 39 s (both of those: 18 k-points) on 16 vCPUs (AMD EPYC), summing to 5.6 min.", "UppASD, classical Heisenberg Monte Carlo temperature scan with the model's ground state and spin waves (2 spins and 14 couplings per cell, supercells of some thousands of spins): 24 s on 16 vCPUs (AMD EPYC).", "Together these used 96 vCPU-minutes."]}}